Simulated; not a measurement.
{"formula": "Sc2O3", "space_group": "Ia-3", "property": "the electronic and static permittivities, Born charges and optical vibrations at Γ", "method": {"name": "the dielectric response, starting from the crystal as relaxed in PBE", "program": "our DFT code", "run_in": "PBE", "as_run": ["Our DFT code calculated the response to a field and the vibrations at Γ by perturbation theory in PBE, for the relaxed crystal."], "by_quantity": ["birefringence: PBE, of the electrons alone, at long wavelengths; in size", "refractive index: PBE, of the electrons alone, at long wavelengths"], "in_general": "Perturbation theory gives the electronic permittivity and, except in most magnets, the Born charges. Where it can't take the ground state's functional, another stands in. Harmonic vibrations give the ions' part. Against measurements, r²SCAN's electronic permittivity was typically 5% off (HSE06's 2%), at worst 31% high or 66% low, and the top frequency 3%. Across 120 crystals, r²SCAN's static permittivity was typically 4% off below 20, and 21% above. Our DFT code gives the electrons' response and force constants. A repeat uses VASP. Our own scripts take slopes where runs give only forces or Berry phases, impose symmetry and sum rules, find the modes, and apply Gonze and Lee's formulas."}, "notes": ["Our DFT code calculated the response to a field and the vibrations at Γ by perturbation theory in PBE, for the relaxed crystal."], "values": {"electronic_permittivity": 4.6, "static_permittivity": 18.0, "refractive_index": 2.145, "birefringence": 0, "lowest_optical_vibration_at_Γ_in_cm⁻¹": 159, "highest_vibration_at_Γ_without_the_longitudinal_shift_in_cm⁻¹": 638, "highest_vibration_at_Γ_with_the_longitudinal_shift_in_cm⁻¹": 685}, "structure": {"cell": {"a": 9.893}, "sites": [["Sc", "8a", 0, 0, 0], ["Sc", "24d", 0.286, 0, 0.25], ["O", "48e", 0.0955, 0.1416, 0.6311]], "relaxed_in": "PBE", "starting_structure": "a measured one from the Crystallography Open Database"}, "notes_on_the_results": {"notes": ["Electronic permittivity ε∞, with the ions held: 4.60. Well below the gap and above the vibrations, the mean gives a refractive index of 2.145.", "Born charges in e, as means over directions: Sc1 +3.90 (principal values +2.89, +4.40 and +4.40), Sc2 +3.75 (principal values +3.34, +3.58 and +4.32), O −2.52 (principal values −3.04, −2.33 and −2.20).", "Static permittivity, with the ions free and the cell held: 18.0. Of the 13.4 that the ions add to the mean, 4.95 comes from the vibration at 330 cm⁻¹ (kinetic energy 80% O and 20% Sc), 3.16 from that at 379 cm⁻¹ (73% O and 27% Sc) and 1.62 from that at 288 cm⁻¹ (59% O and 41% Sc). The lowest vibration that adds 0.1 or more is at 219 cm⁻¹ (90% Sc), and adds 0.11. The polar vibrations' mean frequency, weighted by what each adds and taken over inverse squares, is 325 cm⁻¹.", "Optical vibrations at Γ, without the longitudinal shift, run from 159 to 638 cm⁻¹, and number 117. The lowest one's kinetic energy is 89% Sc and 11% O, and the highest one's 90% O and 10% Sc. With the field that a long polar wave brings, the highest frequency in any direction is 685 cm⁻¹, and that vibration's kinetic energy is 70% O and 30% Sc."]}, "run_times": {"this_calculation": ["Our DFT code, PBE DFPT Γ-point phonons, permittivity and Born charges with their ground state (40 atoms, 3×3×3 k-mesh): 3.9 min on 16 vCPUs (AMD EPYC)."]}}